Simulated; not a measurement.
{"material": "amorphous SiO₂/largely crystalline HfO₂ with an oxide layer of 75% Nd and 25% Sm", "family": "dipole layers between amorphous silica and largely crystalline hafnia", "design": {"dopant": "Sm", "codopant": "Nd", "share": 75}, "added_cations_1e14_per_cm2": {"Nd": 5.44, "Sm": 1.81}, "method": "Learned potentials made this structure. NEP89 quenched the two films, and PET-MAD relaxed them, and then, with every mass set to 25 u, melted the middle of the stack at 5000 K, held it at 3200 K for 4.5 ps, cooled it to 1400 K in 9 ps and then to 100 K, and relaxed it. r²SCAN in our DFT code at 500 eV (PAW, Γ point, dipole correction) then relaxed it for up to 12 steps, towards 0.12 eV/Å. Atoms tagged 0 stayed where the potentials put them, and those tagged 2 moved as one body. The undoped stacks' and crystalline oxides' values were calculated beforehand in our DFT code, with the same PAW files. A threshold shift is the vacuum step of a blank, which is the same stack with a layer of HfO₂, less this stack's. The learned potential is poor for open 4f shells, so it melted La in place of Nd, and only the DFT relaxation tells the two apart. There Nd is trivalent, with its 4f electrons held in the core, so their levels are left out of the gap. The learned potential is poor for open 4f shells, so it melted Y in place of Sm, and only the DFT relaxation tells the two apart. There Sm is trivalent, with its 4f electrons held in the core, so their levels are left out of the gap.", "check_against_measurements": "This method missed its check: for six elements, differences between mean shifts were 0.32 V off, where 0.25 was allowed and predicting no change gives 0.44. That supports a large change's direction, and not its size. The other quantities are unchecked. No measured shift was compared for Nd. No measured shift was compared for Sm.", "limits": "There is no silicon channel, gate metal or fixed charge, and the layer was put at the interface by hand. The potentials have no explicit long-range electrostatics. PET-MAD's energies favour large dipoles more than r²SCAN's do, so it probably exaggerates differences between layers. The slab's free faces can set its gap. The melt's height is fixed by an assumed volume for each oxide, which the added thickness mostly repeats.", "note": "This is one small glass. Its step scatters from glass to glass by 0.6 to 1.2 V, depending on the layer, so only the mean of many is a prediction. A state's shares are as our DFT code divides it among the atoms, and another division would give other shares.", "caution": "Some of these results are doubtful; see the notes after them.", "zero_of_the_shifts": "The blank only adds HfO₂ to HfO₂, which should shift nothing, yet its vacuum step lies 0.26 ± 0.05 V from that of the stack with no layer, for an unknown cause. So the zero of these shifts is unsure by about that much, and those from the blank were mostly more negative than the measured ones.", "threshold_shift_of_all_cells_V": {"mean": -0.48, "standard_error": 0.07, "cells": 128, "mean_from_the_stack_with_no_layer": -0.215}, "r2SCAN": {"vacuum_step_hafnia_less_silica_eV": -0.498, "slab_gap_eV": 4.186, "highest_filled_state_shares": {"O": 0.94, "Si": 0.01, "Hf": 0.01, "Nd": 0.03, "Sm": 0.01}, "lowest_empty_state_shares": {"O": 0.67, "Si": 0.15, "Hf": 0.01, "Nd": 0.15, "Sm": 0.01}, "threshold_shift_V": -0.792, "largest_force_left_eV_per_angstrom": 0.198, "dopants": {"Nd": {"effective_coordination_number": 4.83, "oxygen_bond_angstrom": 2.354, "share_of_its_oxygens_on_Si": 0.56, "share_of_its_oxygens_on_Hf": 0.36}, "Sm": {"effective_coordination_number": 5.25, "oxygen_bond_angstrom": 2.31, "share_of_its_oxygens_on_Si": 0.36, "share_of_its_oxygens_on_Hf": 0.45}}, "Si_O_Si_bridges": 42, "oxygens_on_one_Si": 12, "O_O_bonds": 0}, "structure_from_the_learned_potentials": {"cell_angstrom": [10.5, 10.5, 29.0], "elements": "O O O Si O Si Si Si Si O O O Si O O Si O O Si O Si O O Si O Si O Si O Si O O O O O Si O O Si O Si O O O O O O Si O O O O O O O Si O Si Si Si Si O Si O O O O O Si O O O O Hf O Hf Hf O O O O O O O O O Hf Hf O O O Hf O Hf O O O O Hf O Hf O O O Hf O Hf Hf O O O O Hf Hf Hf O Hf Hf O Hf O O O Hf Hf Hf O O O Hf O Hf O O O O O O O O Hf O O O O Nd O O Sm O Nd O O Nd Sm O O O Nd O Nd Nd O O", "tags": "10100111100101111100001100001000111111010101001000010001111010110101010022122122122221112121112222212211211121221221111211112212122111212111122211111111111111111111", "positions_angstrom": [[1.968, 8.123, 13.251], [8.64, 5.703, 7.36], [2.16, 9.758, 8.934], [5.654, 4.928, 6.55], [6.681, 10.021, 8.66], [6.146, 1.037, 8.972], [1.699, 7.635, 14.826], [1.502, 1.284, 11.306], [1.222, 4.601, 8.948], [6.353, 4.644, 7.997], [8.553, 8.902, 7.242], [0.572, 2.557, 11.814], [1.719, 0.686, 8.341], [10.389, 3.737, 9.375], [7.587, 6.47, 11.824], [9.577, 10.115, 11.193], [5.075, 0.507, 10.234], [8.796, 0.795, 11.906], [2.967, 1.622, 5.772], [2.766, 3.223, 5.461], [8.082, 9.222, 8.739], [2.188, 3.916, 7.83], [7.842, 7.83, 9.559], [0.253, 3.892, 10.991], [8.873, 7.211, 5.213], [7.969, 4.474, 8.207], [9.904, 9.843, 5.201], [2.728, 4.519, 6.415], [9.597, 4.694, 11.825], [0.227, 0.651, 5.742], [0.451, 7.987, 6.583], [4.494, 1.259, 5.279], [6.989, 3.972, 12.147], [9.216, 10.026, 9.591], [8.059, 4.766, 9.783], [2.897, 8.359, 9.164], [1.621, 1.583, 9.684], [6.436, 8.97, 11.393], [8.563, 2.838, 5.819], [3.941, 9.233, 11.929], [8.208, 5.837, 5.789], [7.029, 2.025, 9.824], [2.876, 1.287, 7.366], [7.932, 0.351, 14.606], [8.455, 3.114, 7.433], [5.592, 3.574, 5.685], [3.283, 4.5, 16.806], [9.53, 8.482, 6.028], [0.432, 0.506, 7.358], [6.58, 5.996, 5.742], [1.726, 0.815, 5.08], [0.654, 10.38, 11.444], [4.114, 5.325, 6.676], [0.811, 6.047, 8.369], [7.326, 1.817, 5.404], [7.716, 7.949, 11.169], [4.495, 8.53, 9.464], [5.008, 9.432, 10.705], [3.01, 7.848, 12.04], [1.43, 6.865, 7.117], [6.481, 0.62, 15.271], [1.761, 5.754, 5.966], [8.018, 4.93, 11.368], [1.668, 4.689, 10.56], [8.563, 4.352, 5.133], [3.96, 6.628, 12.424], [5.712, 1.647, 7.517], [2.322, 7.695, 10.546], [5.797, 2.002, 5.947], [9.034, 8.666, 11.808], [2.737, 7.598, 7.747], [9.898, 2.016, 5.438], [8.161, 3.079, 22.107], [9.634, 10.078, 23.491], [8.004, 8.207, 16.196], [9.636, 3.078, 23.491], [1.797, 8.328, 22.388], [6.838, 8.266, 20.252], [0.43, 4.826, 23.859], [2.91, 6.578, 22.104], [9.523, 6.64, 17.934], [5.631, 6.58, 21.91], [8.489, 1.33, 23.92], [3.238, 4.828, 23.918], [8.159, 6.581, 22.108], [5.658, 1.78, 14.365], [5.551, 3.359, 19.805], [2.86, 8.384, 18.666], [0.43, 8.329, 23.862], [9.285, 10.274, 17.809], [5.63, 10.078, 21.91], [5.519, 9.88, 19.85], [1.488, 1.302, 20.168], [0.188, 6.57, 19.704], [0.384, 3.078, 21.903], [5.678, 1.328, 23.867], [2.912, 3.078, 22.103], [8.49, 8.33, 23.92], [4.384, 3.077, 23.494], [1.481, 9.981, 18.153], [7.048, 1.33, 22.395], [3.237, 1.329, 23.917], [1.438, 4.72, 20.286], [8.957, 2.897, 18.272], [7.049, 4.829, 22.394], [1.54, 8.381, 20.253], [5.549, 6.665, 19.729], [0.146, 10.097, 19.739], [0.381, 10.077, 21.904], [6.829, 4.917, 20.28], [0.382, 6.579, 21.905], [8.491, 4.831, 23.919], [8.165, 8.263, 18.213], [7.046, 8.33, 22.397], [1.799, 4.827, 22.388], [9.382, 1.181, 20.011], [2.728, 4.644, 18.675], [2.618, 1.275, 18.255], [9.549, 8.374, 19.774], [4.381, 10.078, 23.494], [1.814, 6.539, 18.456], [6.914, 6.6, 18.163], [4.295, 5.056, 19.849], [8.186, 4.855, 18.127], [1.798, 1.329, 22.387], [9.635, 6.579, 23.491], [6.798, 9.84, 18.331], [5.679, 4.828, 23.864], [1.187, 6.078, 14.903], [4.382, 6.577, 23.494], [5.634, 3.078, 21.909], [7.888, 1.182, 18.392], [2.811, 1.263, 12.192], [6.492, 1.396, 20.016], [3.237, 8.328, 23.916], [4.427, 7.238, 17.997], [0.43, 1.329, 23.859], [3.962, 10.284, 18.663], [0.338, 8.479, 15.224], [3.371, 1.694, 16.484], [10.476, 2.993, 19.767], [2.909, 10.079, 22.104], [8.158, 10.079, 22.107], [5.678, 8.328, 23.869], [9.528, 4.849, 19.747], [5.319, 7.498, 15.932], [6.742, 1.44, 16.686], [0.952, 1.215, 15.143], [5.056, 3.311, 16.139], [4.245, 8.279, 20.2], [1.547, 3.567, 15.511], [5.43, 9.872, 15.287], [1.302, 3.067, 18.155], [6.841, 1.586, 12.095], [9.838, 10.354, 15.595], [5.524, 5.281, 15.009], [3.36, 3.293, 14.281], [2.979, 8.109, 15.706], [9.284, 6.579, 15.235], [8.691, 4.746, 16.235], [4.696, 4.64, 13.033], [3.221, 0.592, 14.365], [6.347, 3.736, 18.008], [3.809, 2.704, 19.076]]}, "structure_after_r2SCAN": {"cell_angstrom": [10.5, 10.5, 29.0], "elements": "O O O Si O Si Si Si Si O O O Si O O Si O O Si O Si O O Si O Si O Si O Si O O O O O Si O O Si O Si O O O O O O Si O O O O O O O Si O Si Si Si Si O Si O O O O O Si O O O O Hf O Hf Hf O O O O O O O O O Hf Hf O O O Hf O Hf O O O O Hf O Hf O O O Hf O Hf Hf O O O O Hf Hf Hf O Hf Hf O Hf O O O Hf Hf Hf O O O Hf O Hf O O O O O O O O Hf O O O O Nd O O Sm O Nd O O Nd Sm O O O Nd O Nd Nd O O", "tags": "10100111100101111100001100001000111111010101001000010001111010110101010022122122122221112121112222212211211121221221111211112212122111212111122211111111111111111111", "positions_angstrom": [[1.753, 8.354, 13.078], [8.64, 5.703, 7.36], [2.165, 9.778, 8.966], [5.654, 4.928, 6.55], [6.681, 10.021, 8.66], [6.186, 1.05, 8.955], [1.168, 7.7, 14.528], [1.424, 1.334, 11.205], [1.209, 4.601, 8.935], [6.353, 4.644, 7.997], [8.553, 8.902, 7.242], [0.525, 2.602, 11.786], [1.719, 0.686, 8.341], [10.346, 3.781, 9.354], [7.62, 6.514, 11.868], [9.52, 10.199, 11.175], [5.126, 0.554, 10.23], [8.809, 0.89, 11.916], [2.967, 1.622, 5.772], [2.766, 3.223, 5.461], [8.082, 9.222, 8.739], [2.188, 3.916, 7.83], [7.844, 7.841, 9.573], [0.206, 3.93, 10.968], [8.873, 7.211, 5.213], [7.969, 4.474, 8.207], [9.904, 9.843, 5.201], [2.728, 4.519, 6.415], [9.542, 4.7, 11.822], [0.227, 0.651, 5.742], [0.451, 7.987, 6.583], [4.494, 1.259, 5.279], [6.87, 4.019, 12.014], [9.182, 10.07, 9.575], [8.054, 4.86, 9.763], [2.909, 8.373, 9.146], [1.502, 1.653, 9.597], [6.356, 8.928, 11.388], [8.563, 2.838, 5.819], [3.828, 9.34, 11.826], [8.208, 5.837, 5.789], [7.08, 2.061, 9.752], [2.876, 1.287, 7.366], [7.282, 0.167, 13.948], [8.455, 3.114, 7.433], [5.592, 3.574, 5.685], [2.809, 4.513, 16.14], [9.53, 8.482, 6.028], [0.432, 0.506, 7.358], [6.58, 5.996, 5.742], [1.726, 0.815, 5.08], [0.611, 10.415, 11.365], [4.114, 5.325, 6.676], [0.811, 6.047, 8.369], [7.326, 1.817, 5.404], [7.688, 7.994, 11.178], [4.501, 8.576, 9.427], [4.981, 9.482, 10.682], [2.911, 7.971, 12.011], [1.43, 6.865, 7.117], [5.892, 0.431, 14.721], [1.761, 5.754, 5.966], [7.974, 4.967, 11.348], [1.647, 4.698, 10.55], [8.563, 4.352, 5.133], [3.871, 6.888, 12.675], [5.712, 1.647, 7.517], [2.354, 7.635, 10.499], [5.797, 2.002, 5.947], [8.978, 8.754, 11.809], [2.737, 7.598, 7.747], [9.898, 2.016, 5.438], [7.531, 3.063, 21.385], [9.005, 10.062, 22.769], [7.252, 8.057, 15.532], [9.006, 3.062, 22.769], [1.167, 8.312, 21.666], [6.23, 8.229, 19.519], [-0.199, 4.81, 23.137], [2.28, 6.562, 21.382], [8.935, 6.647, 17.205], [5.002, 6.564, 21.188], [7.86, 1.313, 23.198], [2.608, 4.812, 23.196], [7.529, 6.565, 21.386], [5.083, 1.546, 13.768], [4.945, 3.319, 19.132], [2.274, 8.349, 17.821], [-0.2, 8.312, 23.14], [8.658, 10.203, 17.188], [5.0, 10.062, 21.188], [4.874, 9.85, 19.131], [0.89, 1.305, 19.435], [-0.399, 6.566, 18.984], [-0.246, 3.061, 21.181], [5.049, 1.312, 23.145], [2.283, 3.062, 21.381], [7.86, 8.314, 23.198], [3.754, 3.061, 22.772], [0.838, 10.031, 17.396], [6.418, 1.313, 21.673], [2.607, 1.313, 23.195], [0.841, 4.696, 19.568], [8.452, 2.833, 17.562], [6.419, 4.813, 21.672], [0.934, 8.381, 19.479], [4.936, 6.618, 19.026], [-0.456, 10.055, 19.006], [-0.249, 10.061, 21.182], [6.219, 4.89, 19.584], [-0.248, 6.562, 21.183], [7.861, 4.815, 23.197], [7.52, 8.236, 17.57], [6.416, 8.313, 21.675], [1.17, 4.81, 21.666], [8.796, 1.163, 19.347], [2.16, 4.655, 17.962], [2.006, 1.278, 17.549], [8.929, 8.33, 19.094], [3.751, 10.062, 22.772], [1.2, 6.506, 17.733], [6.319, 6.509, 17.468], [3.697, 5.0, 19.182], [7.628, 4.782, 17.428], [1.168, 1.312, 21.666], [9.005, 6.562, 22.769], [6.185, 9.828, 17.653], [5.049, 4.811, 23.142], [0.716, 6.142, 14.436], [3.752, 6.561, 22.772], [5.004, 3.061, 21.188], [7.309, 1.176, 17.801], [2.792, 1.279, 11.946], [5.899, 1.358, 19.376], [2.607, 8.312, 23.194], [3.84, 7.079, 17.314], [-0.2, 1.313, 23.137], [3.341, 10.281, 17.927], [-0.253, 8.485, 14.727], [2.813, 1.734, 15.78], [9.923, 2.979, 19.039], [2.279, 10.062, 21.382], [7.529, 10.063, 21.385], [5.048, 8.312, 23.147], [8.947, 4.834, 19.022], [4.904, 7.317, 15.327], [6.265, 1.352, 16.024], [0.552, 1.233, 14.469], [4.613, 3.242, 15.494], [3.639, 8.251, 19.423], [1.212, 3.528, 14.784], [4.834, 9.711, 14.846], [0.751, 3.086, 17.4], [6.77, 1.669, 12.012], [9.358, 10.473, 14.951], [5.294, 5.206, 14.457], [3.056, 3.575, 13.59], [2.287, 8.237, 15.582], [8.783, 6.555, 14.732], [8.161, 4.642, 15.564], [4.471, 4.746, 12.48], [2.796, 0.308, 13.967], [5.894, 3.565, 17.402], [3.234, 2.669, 18.365]]}, "notes_on_the_results": {"known_limit": "Where our DFT code holds a lanthanide's 4f shell in the core, it uses pslibrary's PAW files with an added f projector. That projector was set by agreement with VASP, so a repeat in VASP isn't wholly independent. "}, "run_times": ["melt and quench of 2 cells with the learned potential PET-MAD, 64 runs (164 atoms): 2,916 to 4,838 s each on 4 vCPUs (AMD EPYC, Intel Xeon).", "r²SCAN relaxation in our DFT code, 128 runs (164 atoms): 154 to 1,115 s each on 16 vCPUs (AMD EPYC, Intel Xeon).", "HSE06 single point in our DFT code, 4 runs (164 atoms): 474 to 1,267 s each on 16 vCPUs (AMD EPYC, Intel Xeon)."]}